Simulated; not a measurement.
{"material": "amorphous Si₂N₂O", "defect": "Y in place of Si", "method": "These results are calculated by density functional theory, in the hybrid HSE06 unless a key names another functional. The film is modelled by 6 periodic cells, with no surface, which were chosen from 32 for a low energy, a wide gap and few dangling bonds. First the learned potential PET-MAD-S 1.6 quenched 1 from the melt at about 60 K/ps, with springs to keep hot anions from pairing; learned NEP potentials quenched 5 from the melt at about 4 K/ps and a chosen density, with springs against gas molecules, and the learned PET-MAD-S 1.6 annealed those. r²SCAN then aged each by keeping whichever of over 100 local disturbances lowered it, and r²SCAN+rVV10 relaxed it to zero stress. Plain r²SCAN then relaxed its atoms once more. Each site is a random Si atom of a cell. The film only relaxes about the defect, and isn't melted or annealed with it, so an impurity that was there during growth may be bonded otherwise. Our plane-wave PAW DFT code relaxed each charge at fixed volume and spin, first in r²SCAN (500 eV) from distorted starts and from the neighbouring charges' structures, and then in HSE06 (450 eV) from the best of those, at the k-point (¼, ¼, ¼), with Γ too for the band edges. Spin–orbit coupling and zero-point motion are left out. Charged cells have Kumagai and Oba's correction, and vertical levels that of Gake et al., both in our own code, with the film's dielectric constants from perturbation theory in r²SCAN, at Γ in one to three of its cells.", "known_error": "In our tests, mostly on vacancies, H and main-group guests in oxides and nitrides, a site's thermodynamic level in HSE06 moved by 0.05 eV in VASP at the same structures (root mean square), by 0.2 in a cell four times as large, and by 0.2 with 60% more starts, which moved a mean of six sites by 0.1. Most hardly moved, and a few by 1 eV or more. Those starts moved HSE06's vertical levels by 0.4 eV, and formation energies in both HSE06 and r²SCAN by 0.2, apart from two sites in Si₃N₄. Where we compared them, HSE06's gaps of such cells lay from about 1.5 eV under measured ones (SiO₂ and AlN) to about 1 over (Nb₂O₅), so whether a level near an edge is in a real film's gap isn't settled.", "check_against_measurements": "We found no measured level of an identified defect in an amorphous nitride. In HSE06, eleven vertical levels in amorphous oxides were 0.9 eV from measured absorption, photoemission and detrapping energies (root mean square), which misses our bar of 0.6, though an absorption also has the attraction that these leave out. The error in a change was 1.2 eV, against 2.1 for predicting none. HSE06's thermodynamic levels in two silicate glasses failed against redox potentials in melts: under 80% of pairs were in order, and changes were worse than predicting none. A melt compensates each charge and these cells don't, and the errors follow the defect's charge, by about 1 eV for each unit.", "definitions": "A level is the Fermi level at which two relaxed charges are equal in energy, whatever barrier lies between them. A vertical level keeps the atoms of its first charge, and has no attraction between electron and hole. Each method's edges are its own highest filled and lowest empty levels of the same cell with nothing added. They can be tail states, and they and the film's own traps can lie on the miscoordinated atoms that a fast quench leaves. U is the level at which a charge gains an electron less that at which it loses one. It is given only at sites where every carrier is on or beside the defect, and the spin on the Y changes in both steps with no bond between anions made or broken, so its mean needn't be the difference of the mean levels. A carrier counts as spread if under about half of it lies in a sphere of 15 atoms' volume. So small a cell can't hold a shallow, hydrogen-like state. A state with no unpaired electron is spin-restricted. Each method has its own state of each charge, which is the lowest that it found, except that one with a spread carrier has to be 0.7 eV lower to count, and one with a carrier trapped elsewhere 0.5 eV. Charges that weren't tried can be lower, as the film itself can trap further carriers. A bond is any contact within 0.45 Å of the covalent radii's sum that no third atom bridges at over 80°. Formation energies have the Fermi level at the method's own valence edge, and exchange atoms with hcp Y and Si. They leave out what the glass itself gained, where undoing the defect shows a gain. If the Y held all the change, its formal valence would be the charge plus 4. An atom's spin or share is that in its Voronoi cell.", "charges_tried": ["0", "−1"], "site": "5 of 6", "place_angstrom": [0.49, 6.15, 2.53], "bonds_of_the_Si_that_was_there_in_r2scan": "O at 1.64, N at 1.71, N at 1.77, N at 1.77 Å", "the_host_cells_atoms_by_number_of_bonds_in_r2scan": {"N": {"2": 1, "3": 41, "4": 2}, "O": {"2": 22}, "Si": {"4": 43, "5": 1}}, "structure_before_relaxing_made_from_the_r2scan_host": {"lattice_angstrom": [[11.337, 0.254, -0.166], [0.25, 10.984, -0.148], [-0.163, -0.148, 10.613]], "positions_angstrom": {"N1": [8.77, 9.13, 2.86], "N2": [8.17, 6.69, 4.06], "N3": [2.21, 6.44, 2.21], "N4": [10.74, 3.15, 1.56], "N5": [10.92, 9.67, 0.27], "N6": [0.51, 2.91, 10.1], "N7": [9.17, 7.46, 9.51], "N8": [11.46, 5.09, 3.51], "N9": [9.17, 4.62, 10.14], "N10": [5.64, 9.97, 2.73], "N11": [2.77, 4.83, 10.33], "N12": [8.68, 7.69, 6.68], "N13": [3.48, 1.18, 2.65], "N14": [6.34, 8.63, 5.38], "N15": [10.79, 10.63, 2.88], "N16": [7.32, 0.22, 6.13], "N17": [9.13, 4.55, 5.44], "N18": [8.39, 0.29, 0.86], "N19": [7.36, 4.24, 8.06], "N20": [2.13, 9.41, 2.17], "N21": [6.39, 2.25, 1.66], "N22": [6.63, 4.73, 0.22], "N23": [3.69, 10.61, 0.24], "N24": [2.83, 3.4, 8.26], "N25": [6.66, 5.74, 5.85], "N26": [4.66, 9.15, 8.93], "N27": [-0.02, 8.02, 7.86], "N28": [7.24, 9.33, 8.19], "N29": [7.6, 2.59, 5.81], "N30": [10.2, 1.32, 5.37], "N31": [10.31, 1.21, 9.96], "N32": [4.44, 4.2, 2.03], "N33": [9.78, 2.94, 7.61], "N34": [3.45, 2.3, 0.21], "N35": [5.73, 0.41, 10.11], "N36": [-0.3, 5.66, 1.09], "N37": [4.19, 8.08, 0.94], "N38": [4.15, 10.43, 4.59], "N39": [1.0, 0.55, 1.45], "N40": [5.65, 1.64, 4.31], "N41": [7.08, 4.03, 3.27], "N42": [8.21, 1.09, 3.54], "N43": [3.41, 0.74, 8.56], "N44": [2.04, 3.66, 2.07], "O45": [8.64, 6.83, 1.38], "O46": [0.62, 1.98, 3.82], "O47": [2.84, 9.79, 6.75], "O48": [6.75, 6.8, 8.35], "O49": [4.02, 7.91, 3.65], "O50": [6.67, 9.06, 0.22], "O51": [5.06, 2.29, 6.97], "O52": [0.52, 1.46, 7.72], "O53": [2.27, 8.54, 9.3], "O54": [2.73, 1.44, 6.12], "O55": [5.36, 10.58, 6.89], "O56": [0.43, 7.13, 10.02], "O57": [11.25, 7.84, 2.88], "O58": [0.29, 3.57, 5.98], "O59": [11.05, 6.5, 5.73], "O60": [10.46, 8.98, 5.14], "O61": [1.41, 10.69, 4.75], "O62": [4.72, 5.31, 7.98], "O63": [9.66, 9.9, 8.8], "O64": [2.25, 6.2, 8.05], "O65": [7.69, 2.3, 9.94], "O66": [6.42, 7.59, 2.35], "Si67": [3.5, 2.73, 1.89], "Si68": [10.39, 7.86, 6.36], "Si69": [8.01, 7.57, 2.63], "Si70": [0.58, 3.35, 2.93], "Si71": [7.11, 1.43, 0.35], "Si72": [10.76, 5.04, 5.11], "Si73": [2.3, 3.22, 9.9], "Si74": [8.93, 10.81, 2.35], "Si75": [6.29, 5.47, 7.53], "Si76": [9.74, 10.73, 10.17], "Si77": [7.59, 3.95, 9.79], "Si78": [2.58, -0.01, 1.77], "Si79": [4.69, 0.44, 3.59], "Si80": [3.08, 7.94, 2.29], "Si81": [6.16, 4.05, 1.64], "Si82": [10.33, 8.99, 3.55], "Si83": [6.17, 1.63, 5.98], "Si84": [8.44, 3.68, 6.85], "Si85": [0.15, 1.75, 0.7], "Si86": [1.32, 7.36, 8.69], "Si87": [10.75, 4.36, 0.34], "Si88": [8.49, 1.17, 5.27], "Si89": [9.52, 6.41, 0.11], "Si90": [6.78, 9.85, 6.6], "Si91": [10.94, 2.48, 6.42], "Si92": [6.19, 9.74, 9.46], "Si93": [2.82, 10.85, 5.51], "Si94": [10.83, 2.22, 8.73], "Si95": [7.42, 7.27, 5.51], "Si96": [6.92, 2.29, 3.3], "Si97": [4.01, 0.77, 10.15], "Si98": [7.69, 5.04, 4.53], "Si99": [-0.05, 0.58, 4.32], "Si100": [3.54, 8.89, 10.19], "Si101": [3.5, 2.04, 7.45], "Si102": [8.02, 7.8, 8.29], "Si103": [5.09, 9.05, 4.19], "Si104": [0.59, 9.96, 1.65], "Si105": [10.56, 8.5, 9.36], "Si106": [3.0, 5.06, 1.48], "Si107": [4.04, 10.19, 7.76], "Si108": [3.27, 5.05, 8.63], "Si109": [5.71, 8.76, 1.49], "Y110": [0.49, 6.15, 2.53]}}, "gap_in_hse06_ev": 4.71, "gap_in_r2scan_ev": 3.81, "levels": [{"charges": "0/−1", "above_valence_edge_in_hse06_ev": 0.52, "below_conduction_edge_in_hse06_ev": 4.19, "above_valence_edge_in_r2scan_ev": 0.23, "notes_on_hse06": ["Here the spin changes on the atoms beside the Y, and hardly on the Y itself."]}], "vertical_levels": [{"from_charge": "0", "to_charge": "−1", "above_valence_edge_in_hse06_ev": 1.65, "below_conduction_edge_in_hse06_ev": 3.07}], "states_in_hse06": [{"charge": "0", "unpaired_electrons": 1, "carriers": "on or beside the defect", "lowest_of_the_charges_tried_at_fermi_levels": "below 0.52 eV", "formation_energy_in_r2scan_ev": 0.48, "bonds_of_the_added_Y": "O at 2.10, N at 2.15, N at 2.15, N at 2.23, N at 3.02 Å", "atoms_with_most_spin": [{"atom": "N36", "spin": 0.65, "from_the_added_atom_angstrom": 2.2, "bonds": "Si at 1.71, Si at 1.79, Y at 2.23 Å"}, {"atom": "O56", "spin": 0.14, "from_the_added_atom_angstrom": 3.4, "bonds": "Si at 1.64, Si at 1.75 Å"}, {"atom": "N9", "spin": 0.1, "from_the_added_atom_angstrom": 4.4, "bonds": "Si at 1.70, Si at 1.74, Si at 1.75 Å"}], "other_minima": [{"uncorrected_energy_over_this_in_hse06_ev": -0.35, "unpaired_electrons": 1, "carriers": "some trapped elsewhere in the film"}], "unpaired_electrons_tried_in_either_method": [1], "starts": {"HSE06": 3, "r²SCAN": 10}, "largest_force_ev_per_angstrom": 0.029, "relaxed_positions_of_atoms_that_moved_over_0.15_angstrom": {"N3": [2.62, 6.48, 2.11], "N8": [11.19, 4.8, 3.61], "N15": [10.71, 10.84, 2.92], "N17": [9.07, 4.58, 5.58], "N20": [2.3, 9.36, 2.14], "N36": [-0.19, 5.58, 0.78], "N37": [4.42, 8.18, 0.87], "O45": [9.06, 6.84, 1.57], "O49": [4.26, 7.91, 3.6], "O50": [6.81, 9.16, 0.14], "O53": [2.35, 8.36, 9.33], "O57": [11.48, 8.57, 2.81], "O58": [0.26, 3.62, 6.19], "O59": [11.03, 6.54, 5.58], "O66": [6.64, 7.62, 2.18], "Si69": [8.16, 7.6, 2.68], "Si80": [3.35, 7.96, 2.22], "Si82": [10.33, 9.28, 3.69], "Si87": [10.77, 4.21, 0.21], "Si104": [0.6, 9.73, 1.84], "Si109": [5.9, 8.84, 1.44], "Y110": [0.59, 6.28, 2.75]}}, {"charge": "−1", "unpaired_electrons": 0, "lowest_of_the_charges_tried_at_fermi_levels": "above 0.52 eV", "formation_energy_in_r2scan_ev": 0.71, "correction_included_in_hse06_ev": 0.08, "bonds_of_the_added_Y": "N at 2.11, O at 2.12, N at 2.18, N at 2.19, O at 2.77 Å", "unpaired_electrons_tried_in_either_method": [0], "starts": {"HSE06": 1, "r²SCAN": 7}, "largest_force_ev_per_angstrom": 0.014, "relaxed_positions_of_atoms_that_moved_over_0.15_angstrom": {"N3": [2.59, 6.47, 2.13], "N8": [11.21, 4.82, 3.6], "N9": [9.06, 4.52, 10.19], "N15": [10.71, 10.86, 2.94], "N20": [2.3, 9.36, 2.13], "N36": [-0.15, 5.49, 0.68], "N37": [4.41, 8.17, 0.86], "O45": [9.15, 6.88, 1.56], "O49": [4.27, 7.9, 3.59], "O50": [6.82, 9.16, 0.14], "O53": [2.44, 8.42, 9.19], "O56": [0.53, 7.3, 10.14], "O57": [11.5, 8.59, 2.82], "O58": [0.26, 3.62, 6.19], "O66": [6.67, 7.61, 2.15], "Si69": [8.19, 7.59, 2.65], "Si80": [3.33, 7.94, 2.21], "Si82": [10.34, 9.29, 3.69], "Si87": [10.72, 4.2, 0.26], "Si89": [9.62, 6.29, 0.07], "Si104": [0.6, 9.74, 1.85], "Si109": [5.9, 8.82, 1.43]}}]}